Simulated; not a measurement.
{"reaction": "AlMe3(NH2Me) → AlMe3 + MeNH2", "what": "Loss of NH2Me from trimethyl(methylamine)aluminium as a neutral molecule, in the gas", "ligands": {"Me": "methyl", "NH2Me": "methylamine"}, "about": "Each species is calculated as one uncharged molecule in vacuum, in its lowest form found, whatever its form in a real solid, liquid or vapour. Molecules are chosen to fill series, and some have never been made.", "series": ["Loss of NH2Me from MMe3(NH2Me) as a neutral molecule, in the gas", "Loss of L from AlMe3L as a neutral molecule, in the gas", "Loss of NH2Me from Al(NH2Me)Z3 as a neutral molecule, in the gas"], "method": {"program": "The DFT code, in Gaussian basis sets, with all electrons and scalar relativity (X2C).", "structures": "Shapes, conformers and spins were searched with the learned potential OrbMol-v2. The lowest few of each spin were then relaxed in PBE0-D3(BJ), which also gave the harmonic vibrations. That used x2c-TZVPPall on C and H, and the energies' basis on other atoms.", "energies": "Single points on those structures, each with a search for lower electronic states, in x2c-TZVPPall (quadruple zeta from K on) with added diffuse functions, and with no counterpoise correction. Open shells are unrestricted, and so is a singlet where that lowers it. Each species has the spin that is lowest in ωB97M-V, which is the main method. ωB97M(2) is a double hybrid.", "CCSD(T)": "On restricted Hartree–Fock orbitals, in x2c-TZVPPall, plus MP2's change on going to x2c-QZVPPall with added diffuse functions. Hf to Hg instead have cc-pwCVTZ-PP and cc-pwCVQZ-PP, with core potentials. The valence is correlated, with any shells just under it, and the rest is frozen. It isn't extrapolated to a complete basis.", "thermal_terms": "An ideal gas at 1 bar, of rigid rotors with PBE0-D3(BJ)'s unscaled harmonic vibrations. The entropy of modes under about 100 cm⁻¹ is damped by Grimme's formula. Only one conformer counts, so entropies and free energies of floppy molecules are rough. All the methods share these terms, and the spin–orbit shift.", "charges_and_bond_orders": "Intrinsic charges and spin populations come from the DFT code's own form of intrinsic atomic orbitals, and bond orders are Wiberg–Mayer indices in similar orbitals.", "spin_orbit_coupling": "Only degenerate radicals' first-order lowering is counted, from their PBE0 orbitals, or for a free atom from the DFT code's built-in PBE atom."}, "check_against_measurements": "On 25 measured binding enthalpies of neutral ligands (mostly CO on transition metals, and amines and ethers on group 13), ωB97M-V is off by a mean of 13 kJ/mol (12%), and misses the marks that were set beforehand. Its changes between like molecules are 52% off, and 23 of the 27 clear ones have the right sign. The other methods' mean errors are PBE0-D3(BJ) 14% (a miss), r²SCAN-D4 17% (a miss), ωB97M(2) 27% (a miss), CCSD(T) 9.9% on 18. CCSD(T)'s leaves out 2 cases with a free Cu atom or opposed spins, withheld by a rule made after this check showed that such values can be far off.", "check_of_the_search": "Of 139 random reactions that were searched again, with 2.5 times the effort and other random starts, 0 of 263 species and 2 of 32 saddles came out over 4 kJ/mol lower. The largest fall in a barrier was 41 kJ/mol (13%). The reaction enthalpies moved by a mean of 0.1 kJ/mol (0.04%). That leaves out 1 whose repeat hadn't ended.", "products_less_reactants": {"enthalpy_at_298_K_kJ_per_mol": {"ωB97M-V": 109.5, "PBE0-D3(BJ)": 110.7, "r²SCAN-D4": 112.8, "ωB97M(2)": 110.1, "CCSD(T)": 112.7}, "agreement": "The 5 values agree on its sign. They span 3 kJ/mol, or 3% of ωB97M-V's.", "its_parts_kJ_per_mol": {"ωB97M-V electronic energy": 118.1, "spin–orbit shift": 0.0, "PBE0-D3(BJ) zero-point energy": -11.1, "heating to 298 K": 2.5}, "PBE0-D3(BJ)_entropy_at_298_K_J_per_mol_K": 163, "ωB97M-V_Gibbs_energy_at_1_bar_kJ_per_mol": {"298 K": 61, "500 K": 29, "700 K": -2}, "D3(BJ)_dispersion's_part_of_PBE0's_value_kJ_per_mol": 13.7}, "the_broken_bond_in_PBE0-D3(BJ)": {"ligand": "NH2Me", "distances_Å": {"Al–N": 2.066}, "bond_order": 0.39, "relaxed_force_constant_N_per_m": 104, "ligand's_intrinsic_charge_e": 0.24, "ligand's_Bader_charge_e": 0.02, "electronic_energy_to_part_the_unrelaxed_fragments_kJ_per_mol": 140, "their_relaxation_afterwards_kJ_per_mol": {"the rest": -20, "the ligand": -1}}, "ceilings_on_the_rate": {"method": "A rough ceiling, as no path was searched: the equilibrium constant, times the rate at which the two products would rejoin if every collision of hard spheres 5 Å across did so, and at most kT/h. A barrier to rejoining, a change of spin or the need to line up makes the real rate lower, perhaps by powers of ten. It's the forward rate alone, in the high-pressure limit, so a small molecule at a reactor's pressure can be far slower, and a surface far faster. The rates aren't checked against measurements, and an error of 10 kJ/mol changes one 8-fold at 300 °C. The methods share their entropies, whose error can be tenfold too, and isn't in the spread.", "200 °C": {"log10_of_the_rate_per_s": {"ωB97M-V": 6.3, "PBE0-D3(BJ)": 6.1, "r²SCAN-D4": 5.9, "ωB97M(2)": 6.2, "CCSD(T)": 5.9}, "spread_across_methods_in_powers_of_ten": 0.4, "in_ωB97M-V": {"set_by": "the products' parting", "ΔH_kJ_per_mol": 108, "log10_of_the_prefactor_of_exp(−ΔH/RT)_per_s": 18.2}}, "300 °C": {"log10_of_the_rate_per_s": {"ωB97M-V": 8.3, "PBE0-D3(BJ)": 8.2, "r²SCAN-D4": 8.0, "ωB97M(2)": 8.2, "CCSD(T)": 8.0}, "spread_across_methods_in_powers_of_ten": 0.3, "in_ωB97M-V": {"set_by": "the products' parting", "ΔH_kJ_per_mol": 106, "log10_of_the_prefactor_of_exp(−ΔH/RT)_per_s": 18.0}}, "400 °C": {"log10_of_the_rate_per_s": {"ωB97M-V": 9.7, "PBE0-D3(BJ)": 9.6, "r²SCAN-D4": 9.4, "ωB97M(2)": 9.6, "CCSD(T)": 9.4}, "spread_across_methods_in_powers_of_ten": 0.3, "in_ωB97M-V": {"set_by": "the products' parting", "ΔH_kJ_per_mol": 105, "log10_of_the_prefactor_of_exp(−ΔH/RT)_per_s": 17.8}}}, "species": [{"species": "AlMe3(NH2Me)", "name": "trimethyl(methylamine)aluminium", "formula": "C4H14AlN", "spin": "singlet", "starts_relaxed": {"by the learned potential": 40, "by DFT, until clearly higher": 1}, "in_PBE0-D3(BJ)": {"bonds_to_the_centre": [{"ligand": "Me", "count": 3, "distances_Å": {"Al–C": 1.981}, "bond_order": 0.78, "relaxed_force_constant_N_per_m": 207, "ligand's_intrinsic_charge_e": -0.44}, {"ligand": "NH2Me", "count": 1, "distances_Å": {"Al–N": 2.066}, "bond_order": 0.39, "relaxed_force_constant_N_per_m": 104, "ligand's_intrinsic_charge_e": 0.24}], "angles_degrees": {"C–Al–C": [117], "C–Al–N": [99, 101]}, "centre's_charge_e": {"intrinsic": 1.07, "Bader": 2.35}, "dipole_moment_D": 4.88, "highest_filled_level_eV": -6.76, "orbital_gap_eV": 6.1, "zero_point_energy_kJ_per_mol": 456.9, "entropy_at_298_K_J_per_mol_K": 434, "strongest_harmonic_infrared_bands_[cm⁻¹,km/mol]": [[706, 153], [727, 124], [742, 163], [1213, 116], [3087, 111]], "atoms_Å": "Al 0.000 0.000 0.000; C 1.682 -0.827 -0.642; H 1.923 -1.715 -0.047; H 1.620 -1.169 -1.681; H 2.552 -0.166 -0.568; C -1.651 -1.080 -0.196; H -2.567 -0.501 -0.030; H -1.671 -1.893 0.537; H -1.740 -1.555 -1.179; C 0.111 1.176 1.591; H 1.005 1.808 1.608; H -0.757 1.837 1.693; H 0.144 0.578 2.508; C 0.727 2.391 -1.660; N -0.339 1.395 -1.486; H 1.654 1.873 -1.896; H 0.503 3.109 -2.450; H 0.865 2.921 -0.720; H -1.218 1.853 -1.273; H -0.489 0.886 -2.351"}}, {"species": "AlMe3", "name": "trimethylaluminium (TMA)", "formula": "C3H9Al", "spin": "singlet", "starts_relaxed": {"by the learned potential": 16, "by DFT, until clearly higher": 1}, "in_PBE0-D3(BJ)": {"bonds_to_the_centre": [{"ligand": "Me", "count": 3, "distances_Å": {"Al–C": 1.957}, "bond_order": 0.82, "relaxed_force_constant_N_per_m": 226, "ligand's_intrinsic_charge_e": -0.39}], "angles_degrees": {"C–Al–C": [119, 120, 121]}, "centre's_charge_e": {"intrinsic": 1.19, "Bader": 2.3}, "dipole_moment_D": 0.01, "highest_filled_level_eV": -7.54, "orbital_gap_eV": 7.11, "zero_point_energy_kJ_per_mol": 277.2, "entropy_at_298_K_J_per_mol_K": 356, "strongest_harmonic_infrared_bands_[cm⁻¹,km/mol]": [[710, 88], [755, 318], [1215, 91], [3097, 34], [3124, 45]], "atoms_Å": "Al 0.000 0.000 0.000; C -1.890 -0.506 -0.038; H -2.042 -1.444 0.507; H -2.235 -0.693 -1.060; H -2.550 0.240 0.410; C 0.627 1.535 1.042; H -0.177 2.063 1.559; H 1.144 2.259 0.404; H 1.358 1.224 1.796; C 1.309 -1.064 -0.994; H 1.976 -1.596 -0.306; H 0.851 -1.812 -1.645; H 1.955 -0.432 -1.612"}}, {"species": "MeNH2", "name": "methylamine", "formula": "CH5N", "smiles": "CN", "spin": "singlet"}], "run_times": ["search over shapes, conformers and spins, with the learned potential OrbMol-v2, 3 runs (7 to 20 atoms): 12 to 263 s each on 4 vCPUs (AMD EPYC, Intel Xeon).", "PBE0-D3(BJ) relaxations and vibrations, in the DFT code (20 atoms): 86 s on 8 vCPUs (AMD EPYC).", "single points in four functionals, with PBE0's charges and bond orders, in the DFT code (20 atoms): 71 s on 8 vCPUs (AMD EPYC).", "PBE0-D3(BJ) relaxations and vibrations, in the DFT code, 2 runs (7 to 13 atoms): 18 to 23 s each on 4 vCPUs (AMD EPYC).", "single points in four functionals, with PBE0's charges and bond orders, in the DFT code, 2 runs (7 to 13 atoms): 11 to 45 s each on 4 vCPUs (AMD EPYC).", "CCSD(T) in a triple-zeta basis, and MP2 in a quadruple-zeta one, in the DFT code, 2 runs (13 to 20 atoms): 12 to 187 s each on 16 vCPUs (AMD EPYC).", "CCSD(T) in a triple-zeta basis, and MP2 in a quadruple-zeta one, in the DFT code (7 atoms): 5 s on 4 vCPUs (AMD EPYC).", "PBE0-D3(BJ) single points of the two unrelaxed fragments, in the DFT code (13 atoms): 10 s on 4 vCPUs (AMD EPYC)."]}